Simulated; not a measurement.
{"formula": "Cu2Ag5Au5", "space_group": "C2/m", "property": "electric field gradients and quadrupole couplings", "method": {"name": "r²SCAN", "program": "dft", "known_error": "These runs use's own PAW data, which differ from the ground state's."}, "notes": ["The gradients are for atoms at rest. Vzz is the tensor's principal value of largest size. A coupling is the size of eQVzz/h, for the isotope's tabulated quadrupole moment Q (Stone, IAEA, INDC(NDS)-0833, 2021). A site's number counts its element's sites in the structure's order.", "Spin–orbit coupling is left out, which can move the gradients at and beside Au. In our tests it moved some heavy elements' by next to nothing, and Bi's in Bi₂Se₃ by over half."], "caution": "Some of these results are doubtful; see the notes after them.", "values": {"sites": {"Cu": {"Vzz_1e21_V_per_m2": -0.42, "asymmetry": 0.26, "isotope": "63Cu", "quadrupole_coupling_size_MHz": 2.23, "highest_NQR_line_MHz": 1.13}, "Ag1": {"Vzz_1e21_V_per_m2": 2.88, "asymmetry": 0.88}, "Ag2": {"Vzz_1e21_V_per_m2": 2.05, "asymmetry": 0.24}, "Ag3": {"Vzz_1e21_V_per_m2": 1.59, "asymmetry": 0.41}, "Au1": {"Vzz_1e21_V_per_m2": -3.38, "asymmetry": 0.35, "Vzz_axis": "towards a neighbouring Au", "isotope": "197Au", "quadrupole_coupling_size_MHz": 44.7, "highest_NQR_line_MHz": 22.8}, "Au2": {"Vzz_1e21_V_per_m2": -3.86, "asymmetry": 0.73, "Vzz_axis": "at 54° to its shortest bond (to Ag)", "isotope": "197Au", "quadrupole_coupling_size_MHz": 51.0, "highest_NQR_line_MHz": 27.7}, "Au3": {"Vzz_1e21_V_per_m2": 2.29, "asymmetry": 0.48, "Vzz_axis": "along its bonds to Ag and Cu", "isotope": "197Au", "quadrupole_coupling_size_MHz": 30.3, "highest_NQR_line_MHz": 15.7}}}, "structure": {"cell": {"a": 12.05, "b": 4.073, "c": 8.987, "beta": 116.26}, "sites": [["Cu", "4i", 0.4156, 0, 0.7514], ["Ag", "2a", 0, 0, 0], ["Ag", "4i", 0.0787, 0, 0.7489], ["Ag", "4i", 0.1679, 0, 0.4996], ["Au", "2d", 0, 0.5, 0.5], ["Au", "4i", 0.2443, 0, 0.2495], ["Au", "4i", 0.3398, 0, 0.0027]], "relaxed_in": "r²SCAN", "starting_structure": "a calculated one from the Alexandria database"}, "ground_state": {"method": "r²SCAN", "program": "dft", "energy_above_hull_meV_per_atom": 51, "magnetic_order": "none"}, "notes_on_the_results": {"notes": ["At Au1, a coarser mesh of k-points changes the gradient by 14%.", "At Au2, a coarser mesh of k-points changes the gradient by 9%.", "At Au3, a coarser mesh of k-points changes the gradient by 17%.", "By Löwdin's projections in the DFT code, Au1's d orbitals hold 9.79 electrons, and dxy + dx²−y² − (dxz + dyz)/2 − dz² is +0.01, with z along the axis of Vzz; Au2's d orbitals hold 9.79 electrons, and dxy + dx²−y² − (dxz + dyz)/2 − dz² is +0.01, with z along the axis of Vzz; Au3's d orbitals hold 9.79 electrons, and dxy + dx²−y² − (dxz + dyz)/2 − dz² is 0.00, with z along the axis of Vzz. These counts move charge from anions to cations, so they compare only between sites with like neighbours, and to about 0.03 electron. A positive imbalance makes Vzz more positive, but uneven p orbitals, which aren't counted, often outweigh it.", "The gradient at Au1, Au2 and Au3 is less sure than the known error says. Those of linear gold(I) were 11 to 38% too small, and those of square-planar gold(III) up to 1.9 mm/s off, most of all where the measured one is near zero.", "At Cu, Ag1, Ag2 and Ag3, a coarser mesh of k-points may change the gradient by up to a quarter, or by 0.04 × 10²¹ V/m² where it is small.", "Where the asymmetry is near 1, Vzz's sign and axis say little."]}, "run_times": {"this_property": ["r²SCAN single point with electric field gradients (12 atoms, 960 k-points): 38 s on 16 vCPUs (Intel Xeon).", "r²SCAN single point with electric field gradients on a coarser k-mesh as a check (12 atoms, 480 k-points): 60 s on 4 vCPUs (Intel Xeon).", "r²SCAN single point (12 atoms, 480 k-points): 49 s on 16 vCPUs (Intel Xeon).", "Together these used 27 vCPU-minutes."]}}